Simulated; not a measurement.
{"formula": "TlMnInCl4", "space_group": "P2_1/m", "property": "band gap", "method": {"name": "HSE06, without phonons or spin–orbit coupling, but for the values that name the coupling", "program": "dft", "known_error": "In our tests on 44 magnetic insulators of 3d metals, HSE06 missed the measured gap, mostly an edge of absorption, by 0.7 eV on average, and was usually too wide."}, "notes": ["Whether the gap is direct is judged in the zone of the magnetic cell, which is twice as large as the crystal's primitive cell and folds its bands.", "Excitations within a partly filled d shell can absorb light far below this gap.", "That is with the moments along c, and is only an estimate, since a magnet's band edges may be other states in the two methods.", "The remaining notes are on the crystal's structure and ground state.", "r²SCAN+U+rVV10 can choose the wrong magnetic order, or give one to a crystal that really has none."], "caution": "The crystal's structure or ground state is in some doubt; see the notes after the results.", "structure": {"cell": {"a": 6.74, "b": 6.964, "c": 9.085, "beta": 110.12}, "sites": [["Tl", "2e", 0.1893, 0.25, 0.0265], ["Mn", "2e", 0.7967, 0.25, 0.2227], ["In", "2e", 0.301, 0.25, 0.5726], ["Cl", "2e", 0.555, 0.25, 0.3555], ["Cl", "2e", 0.6258, 0.25, 0.9484], ["Cl", "4f", -0.0376, 0.4924, 0.7072]], "relaxed_in": "r²SCAN+U+rVV10 (U = 1.7 eV on Mn)", "starting_structure": "a calculated one from the Alexandria database"}, "values": {"band_gap_eV": 3.74, "gap_type": "indirect", "least_direct_gap_eV": 3.91, "band_gap_with_spin_orbit_eV": 3.5, "sizes_of_the_largest_moments_within_atomic_spheres_μB": {"Mn": 4.29}}, "ground_state": {"method": "r²SCAN+U+rVV10", "program": "dft", "energy_above_hull_meV_per_atom": 76, "band_gap_eV": 3.18, "band_gap_with_spin_orbit_eV": 2.93, "magnetic_order": "antiferromagnetic"}, "notes_on_the_results": {"notes": ["The gap with spin–orbit coupling is HSE06's, less the 0.24 eV that the coupling takes from the gap in r²SCAN+U+rVV10 on this structure.", "The remaining notes are on the crystal's structure and ground state.", "The ground state's band edges weren't searched for again with spin–orbit coupling, so its gap with that may be too wide."]}, "run_times": {"this_property": ["HSE06 single point with band energies (28 atoms, 9 k-points, bands at 8 k-points, spin-polarised): 83 s on 32 vCPUs (Intel Xeon)."]}}